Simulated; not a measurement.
{"formula": "BiCrO3", "space_group": "R3c", "property": "electric field gradients and quadrupole couplings", "method": {"name": "r²SCAN+U (U = 1 eV on Cr)", "program": "dft", "known_error": "In our tests on 74 crystals, none a known magnet or with a U, 83 quadrupole couplings lay typically 10% from the measured ones, but small ones can be far off, and in four salts with nearly degenerate d orbitals Fe's Mössbauer splittings were mostly 1.6 to 3 times too large."}, "notes": ["The gradients are for atoms at rest. Vzz is the tensor's principal value of largest size. A coupling is the size of eQVzz/h, for the isotope's tabulated quadrupole moment Q (Stone, IAEA, INDC(NDS)-0833, 2021, and for Bi arXiv:2503.19488). The gradients are calculated with harder PAW data than usual, which can change the gradients at elements other than Bi by about a tenth.", "Spin–orbit coupling is left out, which can move the gradients at and beside Bi. In our tests it moved some heavy elements' by next to nothing, and Bi's in Bi₂Se₃ by over half.", "The gradients are those of the magnetic state, whose order, uneven filling of the orbitals or slight distortion can give a site a gradient or an asymmetry that the structure's symmetry forbids. Where it makes a site's atoms differ, the largest is given. An NQR line leaves out the hyperfine field of that order, which would split it.", "The remaining notes are on the crystal's structure and ground state.", "In our tests on oxides, the gap in r²SCAN with a U missed measured ones by 0.5 eV on average, and was about as often too wide as too narrow.", "With spin–orbit coupling a gap in r²SCAN+U is usually too narrow, so it needn't be nearer the real one than the gap without.", "r²SCAN+U can choose the wrong magnetic order, or give one to a crystal that really has none."], "structure": {"cell": {"a": 5.522, "c": 13.591}, "sites": [["Bi", "6a", 0, 0, 0], ["Cr", "6a", 0, 0, 0.222], ["O", "18b", 0.1093, 0.3501, 0.295]], "relaxed_in": "r²SCAN+U (U = 1 eV on Cr)", "starting_structure": "a calculated one from the Alexandria database"}, "values": {"sites": {"Bi": {"Vzz_1e21_V_per_m2": -19.1, "asymmetry": 0.0, "Vzz_axis": "along c", "isotope": "209Bi", "quadrupole_coupling_size_MHz": 195, "highest_NQR_line_MHz": 32.4}, "Cr": {"Vzz_1e21_V_per_m2": 0.47, "asymmetry": 0.0, "isotope": "53Cr", "quadrupole_coupling_size_MHz": 1.7, "highest_NQR_line_MHz": 0.849}, "O": {"Vzz_1e21_V_per_m2": -3.33, "asymmetry": 0.58, "isotope": "17O", "quadrupole_coupling_size_MHz": 2.06, "highest_NQR_line_MHz": 0.584}}}, "ground_state": {"method": "r²SCAN+U", "program": "dft", "energy_above_hull_meV_per_atom": 18, "magnetic_order": "antiferromagnetic"}, "notes_on_the_results": {"notes": ["By Löwdin's projections, Bi's p orbital along the axis of Vzz holds 0.58 electrons, and the two across it 0.53 each on average. These counts move charge from anions to cations, so they compare only between sites with like neighbours, and to about 0.03 electron. In our tests an imbalance of under 0.2 electron followed the gradient poorly."]}, "run_times": {"this_property": ["r²SCAN+U single point with electric field gradients (10 atoms, 7×7×7 k-mesh, spin-polarised, 800 eV cutoff): 74 s on 4 vCPUs (AMD EPYC).", "r²SCAN+U single point (10 atoms, 7×7×7 k-mesh, spin-polarised): 52 s on 4 vCPUs (AMD EPYC).", "Together these used 8.4 vCPU-minutes."]}}